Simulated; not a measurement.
{"formula": "CaMn(SeO4)2", "space_group": "I-4m2", "property": "relaxed structure and formation energy", "method": {"name": "r²SCAN+U (U = 1.7 eV on Mn)", "program": "dft", "known_error": "On oxides and halides with a U in our tests, it missed measured formation enthalpies by 0.03 eV per atom and volumes by 1% on average. Its competing phases and elements may have used any of our builds. Put on one zero, their energies agreed within 0.13 meV per atom in nine of ten, but about one magnetic run in fifty ended in another state."}, "notes": ["A learned potential took the relaxation's first steps, and DFT finished it. No distortion of lower symmetry was looked for, except any that an order of spins or orbitals brings, so the crystal may be unstable against one.", "The hull is built from a list of measured and predicted phases of these elements, in the same method. Most of those were relaxed by a learned potential and then loosely by DFT, which in a few left the potential's cell as it was.", "The energies of the metals with a U, and of O₂, F₂ and Cl₂, each have a shift that is fitted to measured formation enthalpies.", "A label such as Se1 counts that element's sites, in the structure's order.", "The formation energy is relative to fcc Ca, Mn's fitted energy, trigonal Se and O₂'s fitted energy.", "Our list of phases has no other structure of this formula, so none was compared.", "Its gap is called direct or indirect in the zone of the magnetic cell, which is twice as large as the crystal's primitive cell and folds its bands.", "In our tests on oxides of divalent Mn or Ni, the gap in r²SCAN with a U was mostly too narrow, by up to 1.8 eV.", "r²SCAN+U can choose the wrong magnetic order, or give one to a crystal that really has none."], "values": {"formation_energy_eV_per_atom": -1.575, "energy_above_hull_meV_per_atom": 65, "band_gap_eV": 3.77, "gap_is_direct": false, "least_direct_gap_eV": 3.87, "density_g_per_cm3": 4.05, "volume_Å3_per_atom": 13.01, "magnetic_order": "antiferromagnetic", "kind_of_order_is_decided_in_this_method": true, "net_moment_μB_per_formula_unit": 0.0, "dimensions_of_bonding": 3, "is_polar": false, "nearest_neighbours_Å": {"Se–O": 1.64, "Mn–O": 2.31, "Ca–O": 2.34}, "neighbours": {"Ca": "8 O (4 at 2.34 and 4 at 2.45 Å) [distorted CaO₈ triangular dodecahedron]", "Mn": "8 O (4 at 2.31 and 4 at 2.40 Å) [distorted MnO₈ triangular dodecahedron]", "Se1": "4 O at 1.65 Å [SeO₄ tetrahedron, angles 104 to 113°]", "Se2": "4 O at 1.64 Å [SeO₄ tetrahedron, angles 100 to 114°]", "O1": "1 Se at 1.65 Å, 1 Mn at 2.31 Å and 1 Ca at 2.45 Å", "O2": "1 Se at 1.64 Å, 1 Ca at 2.34 Å and 1 Mn at 2.40 Å"}, "shortest_distances_of_other_pairs_Å": {"Ca–Mn": 3.87}, "lowest_mixture_of_other_formulas": [{"formula": "CaSeO4", "space_group": "Cmce", "share_of_atoms": 0.5, "formation_energy_eV_per_atom": -1.914, "structure_is_from": "the Materials Project"}, {"formula": "Mn(SeO3)2", "space_group": "P2_1/c", "share_of_atoms": 0.375, "formation_energy_eV_per_atom": -1.211, "structure_is_from": "the Materials Project"}, {"formula": "MnO2", "space_group": "P4_2/mnm", "share_of_atoms": 0.125, "formation_energy_eV_per_atom": -1.836, "structure_is_from": "the Materials Project"}], "energy_above_that_mixture_meV_per_atom": 65}, "structure": {"cell": {"a": 7.098, "c": 6.198}, "sites": [["Ca", "2a", 0, 0, 0], ["Mn", "2c", 0, 0.5, 0.25], ["Se", "2b", 0, 0, 0.5], ["Se", "2d", 0, 0.5, 0.75], ["O", "8i", 0.1825, 0, 0.6647], ["O", "8i", 0.3224, 0, 0.0802]], "relaxed_in": "r²SCAN+U (U = 1.7 eV on Mn)", "before_relaxation": {"source": "a calculated one from the Alexandria database", "space_group": "I-4m2", "cell": {"a": 7.246, "c": 6.248}, "sites": [["Ca", "2a", 0, 0, 0], ["Mn", "2c", 0, 0.5, 0.25], ["Se", "2b", 0, 0, 0.5], ["Se", "2d", 0, 0.5, 0.75], ["O", "8i", 0.181, 0, 0.6676], ["O", "8i", 0.3239, 0, 0.0767]]}}, "notes_on_the_results": {"notes": ["Through its 8 O, Ca shares edges with 4 Mn and 2 Se, and corners with 4 Se. Through its 8 O, Mn shares edges with 4 Ca and 2 Se, and corners with 4 Se. Through its 4 O, Se1 shares edges with 2 Ca, and corners with 4 Mn. Through its 4 O, Se2 shares edges with 2 Mn, and corners with 4 Ca.", "Occupations of the d shells' natural orbitals, out of 1 for each spin, with U = 1.7 eV on Mn: Mn, majority 1.00 × 3, 0.99 × 2 and minority 0.05, 0.04 × 3, 0.02."]}, "run_times": {"relaxation_and_ground_state": ["The learned potential PET-OMat, first guess at the structure, which DFT may not use (12 atoms): 11 s on 4 vCPUs (AMD EPYC).", "r²SCAN+U single point, 7 runs (spin-polarised): from 9 s (12 atoms, 4×4×4 k-mesh) to 28 s (48 atoms, 16 k-points, light settings) on 4 vCPUs (AMD EPYC), summing to 2.2 min.", "r²SCAN+U single point, 2 runs (spin-polarised): 18 s (24 atoms, 128 k-points) and 30 s (48 atoms, 4×4×4 k-mesh) on 16 vCPUs (AMD EPYC).", "r²SCAN+U relaxation (12 atoms, 4×4×4 k-mesh, spin-polarised, 6 steps): 22 s on 4 vCPUs (AMD EPYC).", "r²SCAN+U single point with band energies, 2 runs (24 atoms, 128 k-points, spin-polarised): 27 s (bands at 14 k-points) and 43 s (bands at 57 k-points) on 16 vCPUs (AMD EPYC).", "Together these used 42 vCPU-minutes."]}}